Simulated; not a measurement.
{"step": "CH2C(C)CHC* → CH2CCHC* + C*", "face": "Ru(0001)", "about": "Part of a network of reactions for the thermal atomic layer deposition of Ru on itself. The slab was cut from the crystal at rev-vdW-DF2's lattice (a = 2.711, c = 4.276 Å), and is 6.4 Å thick, with its lowest 50% of atoms held. In rev-vdW-DF2's tests of this slab with Cl, CO and an adatom, a finer k-mesh than the energies' moved an energy of adsorption by up to 0.01 eV (0.5%), a wider cell (where the site was the same) by 0.01 eV (0.6%), and more held layers by 0.07 eV (3.3%), where the percentages are of those energies' mean size.", "method": "Plane-wave PAW DFT in our DFT code. rev-vdW-DF2 made the structures and vibrations, from starts that learned potentials proposed, and r²SCAN+rVV10, optB88-vdW and RPBE are single points on those structures. optB88-vdW is close kin to rev-vdW-DF2, so their agreement shows little, and RPBE has no dispersion, so it binds large fragments too weakly. A star marks what is adsorbed. Each fragment is alone in its cell on a clean face, where a film that grows is crowded and rough. Energies are electronic, with no zero-point energy unless they say so. The slab is Ru64, with its lowest 32 atoms held, in a cell of 1.02 nm² by 22.5 Å, with a dipole correction. Its k-mesh is 2×2 shifted for structures and 3×3 shifted for energies, which are extrapolated from a Gaussian smearing of 0.2 eV. Each energy had a search for lower electronic states. rev-vdW-DF2's also tested for a magnet, and the other methods have spin only where it found one. Wavenumbers are with the slab held still, so by the reduced mass the stretch of a bond to one of its atoms is too low, by up to about half where that atom is much the lighter. Reactants and products are each at their lowest found, and apart, from runs that aren't among those timed here. Atoms count as bonded within 1.22 times the sum of their covalent radii plus 0.1 Å, and hollows of different stacking aren't told apart.", "search": "The learned potential PET-MAD began 18 scans and 40 guesses with the bonds half made, and refined the lowest, which it also tried at 24 other places. Another learned potential climbed from 32 copies of the lowest tops. DFT tried 1 of the lowest paths, and a lower one may exist. Moves between sites and conformers are taken to be faster than the step. One calculator jumped between all these structures, which is the likely cause of any warning on its trajectory's energy.", "known_errors": ["Against 15 barriers of small molecules on Ru, Rh, Ir and NiAl, derived from measurements (three are those of functionals that match molecular beams, one of them RPBE), the mean absolute error was 0.41 eV (46% of the mean size) in rev-vdW-DF2, 0.50 (55%) in r²SCAN+rVV10, 0.35 (39%) in optB88-vdW and 0.16 (18%) in RPBE. On average rev-vdW-DF2 put the 7 from the gas 0.56 eV (77%) too low, the 5 splittings on the surface 0.29 eV (31%) too low and the 3 recombinations 0.28 eV (22%) too high. In rev-vdW-DF2, 29 differences between them of over 0.2 eV (0.87 on average) were 58% off, and 86% had the right sign. So rev-vdW-DF2 missed our pass mark (0.2 eV and 25%, with differences under 50% off and 85% right in sign). RPBE met it. Trends between faces are barely tested. No measured case had a halogen, a precursor or a large ligand, or was on Mo or a silicide.", "A random 162 steps were searched again on PET-MAD alone, about three times as hard and from another seed. In rev-vdW-DF2 its top was over 0.1 eV lower (about 14% of a typical barrier) in 24, and that much higher in 11. Only 10 of the lower ones were converged saddles that lead to the products, and those were at most 0.5 eV lower.", "As a test of the program alone, VASP made r²SCAN+rVV10 single points on the same structures for 1099 steps of smaller fragments without spin. Its barriers differed from our DFT code's by a mean 0.004 eV (0.6% of their mean size), and by at most 0.03."], "outcome": "The top is a saddle that was converged on DFT's forces, with a negative curvature along its mode. DFT relaxations from its two sides gave the structures before and after it. Those could stop at 0.05 eV/Å, so either may be a shelf and no true minimum.", "top_above_the_reactants_eV": {"rev-vdW-DF2": 1.48, "r²SCAN+rVV10": 1.55, "optB88-vdW": 1.52, "RPBE": 1.54, "range": "0.07 eV, 5% of their mean size (0.07 eV without RPBE)"}, "reaction_energy_eV": {"rev-vdW-DF2": 0.15, "r²SCAN+rVV10": 0.06, "optB88-vdW": 0.15, "RPBE": 0.19, "range": "0.13 eV, 95% of their mean size (0.09 eV without RPBE)", "signs": "agree"}, "rates": {"about": "By transition-state theory, at kT/h over the highest in free energy of the top and the two sides, with no tunnelling, diffusion or count of equivalent paths. Where two fragments meet, a constant is per site, and is to be multiplied by both coverages. The adsorbate's atoms vibrate harmonically on a rigid slab, with imaginary modes and those under 50 cm⁻¹ raised to that, which understates the entropy of what is loosely bound.", "°C": [200, 300, 400], "forward": {"rev-vdW-DF2_zero_point_change_to_the_top_eV": -0.1, "rev-vdW-DF2_prefactor_over_the_top_at_300_°C_per_s": "1.1e+13", "log10_rate_constant_per_s": {"rev-vdW-DF2": [-1.7, 0.9, 2.8], "r²SCAN+rVV10": [-2.5, 0.3, 2.3], "optB88-vdW": [-2.2, 0.5, 2.4], "RPBE": [-2.4, 0.4, 2.3], "range": [0.8, 0.6, 0.5], "range_without_RPBE": [0.8, 0.6, 0.5]}}, "backward": {"rev-vdW-DF2_zero_point_change_to_the_top_eV": -0.03, "rev-vdW-DF2_prefactor_over_the_top_at_300_°C_per_s": "8.8e+12", "log10_rate_constant_per_s": {"rev-vdW-DF2": [-1.0, 1.5, 3.2], "r²SCAN+rVV10": [-2.6, 0.1, 2.1], "optB88-vdW": [-1.4, 1.1, 2.9], "RPBE": [-1.2, 1.3, 3.1], "range": [1.6, 1.4, 1.1], "range_without_RPBE": [1.6, 1.4, 1.1]}}}, "in_rev-vdW-DF2": {"apart": {"CH2C(C)CHC*": "C to 3 Ru (×2); C to 1 Ru (×3)", "C*": "C to 3 Ru", "CH2CCHC*": "C to 3 Ru; C to 1 Ru (×2); C to 2 Ru"}, "along_the_path": {"before": {"eV_against_the_top_on_the_structures_mesh": -1.47, "parting_C4–C5_Å": 1.46, "bonded": "C to 3 Ru (×2); C to 1 Ru (×3)"}, "top": {"eV_against_the_top_on_the_structures_mesh": 0.0, "parting_C4–C5_Å": 1.92, "bonded": "C to 3 Ru (×2); C to 1 Ru (×2); C to 2 Ru"}, "after": {"eV_against_the_top_on_the_structures_mesh": -0.93, "parting_C4–C5_Å": 2.73, "bonded": "C to 3 Ru (×3); C to 1 Ru (×2)"}}, "at_the_top": {"bonds_to_the_slab_Å": {"C1–Ru(s)": [1.99, 2.01, 2.11], "C2–Ru(s)": [2.19], "C4–Ru(s)": [2.16, 2.4], "C5–Ru(s)": [1.94, 1.98, 2.03], "C6–Ru(s)": [2.29]}, "own_bonds_Å": {"C1–C2": 1.44, "C2–H3": 1.09, "C2–C4": 1.44, "C4–C5": 1.92, "C4–C6": 1.46, "C6–H7": 1.1, "C6–H8": 1.1}, "bader_charge_e": -1.23, "bader_charges_e": {"C1": -0.47, "C2": -0.06, "H3": 0.07, "C4": -0.17, "C5": -0.52, "C6": -0.17, "H7": 0.04, "H8": 0.05}, "work_function_eV": {"clean": 5.3, "with_it": 4.87}, "d_band_centre_of_the_bonded_atoms_when_clean_eV": -1.46, "largest_move_of_a_slab_atom_Å": 0.14, "wavenumbers_cm-1": "449i 172 289 290 315 416 438 477 502 523 559 578 639 784 871 940 1029 1124 1225 1288 1374 2922 3012 3055", "structure_Å": "C1 0.00 0.00 1.32; C2 0.36 1.12 2.13; H3 -0.26 1.53 2.94; C4 1.64 1.70 1.83; C5 2.68 0.21 1.21; C6 2.03 3.08 2.12; H7 3.06 3.24 2.46; H8 1.30 3.66 2.71; Ru(s) 0.02 1.70 0.05; Ru(s) 1.39 -0.78 0.09; Ru(s) -1.39 -0.75 0.11; Ru(s) 2.76 1.71 -0.02; Ru(s) 4.13 -0.70 0.12; Ru(s) 1.44 3.99 0.11"}}, "run_times": ["a search for a fragment's poses with the learned potential PET-MAD (72 atoms): 352 s on 16 vCPUs (AMD EPYC).", "a search for a step's saddles with the learned potential PET-MAD (72 atoms): 366 s on 16 vCPUs (AMD EPYC).", "rev-vdW-DF2 search for a saddle and its ends in our DFT code, with the learned potential PET-MAD choosing the steps (72 atoms): 294 s on 16 vCPUs (AMD EPYC).", "rev-vdW-DF2 relaxation of a slab in our DFT code (64 atoms): 29 s on 16 vCPUs (AMD EPYC).", "rev-vdW-DF2 single point on a slab in our DFT code, with a search for lower electronic states, 3 runs (64 to 72 atoms): 16 to 310 s each on 16 vCPUs (AMD EPYC).", "r²SCAN+rVV10 single point on a slab in our DFT code, with a search for lower electronic states, 2 runs (64 to 72 atoms): 124 to 130 s each on 16 vCPUs (AMD EPYC).", "optB88-vdW single point on a slab in our DFT code, with a search for lower electronic states, 2 runs (64 to 72 atoms): 32 to 70 s each on 16 vCPUs (AMD EPYC).", "RPBE single point on a slab in our DFT code, with a search for lower electronic states, 2 runs (64 to 72 atoms): 24 to 33 s each on 16 vCPUs (AMD EPYC).", "searches for saddles and their ends with a learned potential, and not DFT (72 atoms): 12 s on one shared H100.", "rev-vdW-DF2 force constants of an adsorbate by finite differences in our DFT code, 2 runs (72 atoms): 250 to 400 s each on 16 vCPUs (AMD EPYC, Intel Xeon)."]}